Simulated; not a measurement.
{"formula": "YAsP4", "space_group": "P2_1/m", "property": "lattice thermal conductivity", "of": {"temperature_K": 300}, "method": {"name": "the phonons' Boltzmann equation with three-phonon, four-phonon and isotope scattering, and wave-like tunnelling between branches, on forces from r²SCAN", "program": "The DFT code, phono3py 4.13 and FourPhonon 1.3, with our own scripts for the force constants", "known_error": "In our test of r²SCAN near 300 K on 44 crystals that are bonded in three dimensions, it lay typically 13% above single crystals' measured values and 50% above polycrystals', and one in ten was off by a factor of 2."}, "notes": ["As and P are ordered here on sites with like surroundings, over which a real sample may mix them at random. The conductivity is the ordered model's. Scattering by disorder is left out, so the disordered alloy's may be several times lower, above all where it mixes unlike masses.", "The conductivity is a mean over directions, for the perfect lattice as it is at 0 K, whether or not that survives to this temperature.", "The force constants were fitted to the forces in 118 randomly displaced supercells, with Born charges found by perturbation theory with r²SCAN.", "The strongest bonds set the cubic forces' share, which says little of a loosely held atom.", "The carriers' medians are weighted by the heat that each mode carries, and that of the free path needn't be the product of the other two. These medians follow whichever modes still carry the heat, so more scattering can raise them.", "Branches are counted from the lowest at each wavevector.", "The phonons' mesh has 847 wavevectors, and a listed mode's share of the heat is that of all its equivalent wavevectors together. The modes nearest Γ also stand for the longer waves that the mesh misses, so their shares, and those of the lowest frequencies, depend on the mesh.", "Tunnelling between branches is in the conductivity, and is left out of the shares of the heat and of the medians.", "The grains' walls are taken to scatter every phonon. The values by axis within one grain include tunnelling.", "An element's sites are numbered in the order in which the structure lists them.", "Wavevectors q are in the reciprocal axes of the conventional cell."], "caution": "The crystal's structure or ground state is in some doubt; see the notes after the results.", "structure": {"cell": {"a": 5.004, "b": 9.553, "c": 5.418, "beta": 101.84}, "sites": [["Y", "2e", 0.014, 0.25, 0.1562], ["As", "2e", 0.7368, 0.25, 0.6109], ["P", "4f", 0.2887, 0.0255, 0.9042], ["P", "4f", 0.3827, 0.0886, 0.5481]], "relaxed_in": "r²SCAN", "starting_structure": "a calculated one, made by putting other elements into a structure from the Materials Project or the Crystallography Open Database and relaxing it with the learned potential PET-OMat"}, "values": {"conductivity_W_per_m_K": 8.1, "conductivity_by_axis_W_per_m_K": {"a": 6.6, "b": 9.0, "c": 9.1}, "principal_conductivities_W_per_m_K": [6.1, 9.0, 9.2], "isotopically_pure_conductivity_W_per_m_K": 8.1, "conductivity_in_100_nm_grains_W_per_m_K": 4.5, "conductivity_by_axis_within_one_100_nm_grain_W_per_m_K": {"a": 3.5, "b": 5.2, "c": 4.9}, "frequency_below_which_heat_is_carried_in_100_nm_grains_cm-1": {"50%": 77, "90%": 146}, "percent_of_heat_by_the_lowest_three_branches_in_100_nm_grains": 59, "lattice_thermal_diffusivity_mm2_per_s": 4.8, "isochoric_heat_capacity_MJ_per_m3_K": 1.7, "heat_carriers": {"median_free_path_nm": 73, "median_speed_km_per_s": 3.0, "median_lifetime_ps": 21, "percent_of_heat_capacity_that_carries_half_the_heat": 1.0}, "frequency_below_which_heat_is_carried_cm-1": {"50%": 60, "90%": 129}, "percent_of_heat_by_frequency_cm-1": {"0 to 40": 28, "40 to 60": 22, "60 to 80": 20, "80 to 100": 12, "100 to 120": 6, "120 to 140": 6, "140 to 160": 2, "over 160": 5}, "percent_of_heat_by_branch": {"1": 24, "2": 24, "3": 26, "4": 5, "5": 5, "6": 2, "7 to 36": 14}, "modes_that_carry_the_most_heat": [{"branch": 3, "at": "q = (0, 1/7, 0)", "equivalent_wavevectors": 2, "frequency_cm-1": 32, "speed_km_per_s": 6.2, "lifetime_ps": 110, "percent_of_heat": 3.3}, {"branch": 3, "at": "q = (0, 0, 1/11)", "equivalent_wavevectors": 2, "frequency_cm-1": 35, "speed_km_per_s": 6.1, "lifetime_ps": 82, "percent_of_heat": 2.7}, {"branch": 3, "at": "q = (0, 1/7, 1/11)", "equivalent_wavevectors": 4, "frequency_cm-1": 45, "speed_km_per_s": 5.8, "lifetime_ps": 43, "percent_of_heat": 2.1}, {"branch": 3, "at": "q = (1/11, 0, 0)", "equivalent_wavevectors": 2, "frequency_cm-1": 32, "speed_km_per_s": 5.2, "lifetime_ps": 74, "percent_of_heat": 2.0}, {"branch": 2, "at": "q = (1/11, 1/7, 0)", "equivalent_wavevectors": 4, "frequency_cm-1": 29, "speed_km_per_s": 3.5, "lifetime_ps": 93, "percent_of_heat": 1.8}, {"branch": 2, "at": "q = (0, 1/7, 1/11)", "equivalent_wavevectors": 4, "frequency_cm-1": 30, "speed_km_per_s": 3.8, "lifetime_ps": 82, "percent_of_heat": 1.7}, {"branch": 3, "at": "q = (1/11, 1/7, 0)", "equivalent_wavevectors": 4, "frequency_cm-1": 44, "speed_km_per_s": 5.5, "lifetime_ps": 30, "percent_of_heat": 1.4}, {"branch": 1, "at": "q = (1/11, 0, −1/11)", "equivalent_wavevectors": 2, "frequency_cm-1": 26, "speed_km_per_s": 3.4, "lifetime_ps": 130, "percent_of_heat": 1.3}], "heat_capacity_weighted_anharmonic_linewidth_percent_of_frequency": 0.81, "cubic_forces_at_classical_thermal_displacements_percent_of_harmonic": 16, "four_phonon_percent_of_heat_carrying_phonons_scattering": 4, "tunnelling_percent_of_conductivity": 1}, "ground_state": {"method": "r²SCAN", "program": "dft", "energy_above_hull_meV_per_atom": 15, "magnetic_order": "none"}, "notes_on_the_results": {"notes": ["The direction of the lowest principal value lies 12° from the normal to b and c.", "The conductivity would be 4% higher without four-phonon scattering, and 1% lower in the relaxation-time approximation.", "Our own correction for the longest sound waves, which phono3py's mesh samples poorly, gives 12% of the conductivity.", "By the fitted force constants, the lowest optical mode at Γ is 93 cm⁻¹, with 52% of its kinetic energy on As, 35% on Y and 13% on P (12% on P2); and the lowest mode of the waves that double the cell, at q = (0, 1/2, 0), is 53 cm⁻¹, with 38% of its kinetic energy on P (20% on P2 and 18% on P1), 32% on As and 30% on Y. A mode can be low because its atoms are heavy, so these shares needn't show which atom is held most loosely.", "A separate calculation of its harmonic spectrum, by frozen waves, found no imaginary mode at its own wavevectors.", "The remaining notes are on the crystal's structure and ground state.", "In r²SCAN, a gap as narrow as this crystal's is often half the real one, or less."]}, "run_times": {"this_property": ["Drawing of randomly displaced supercells: 1 s on 4 vCPUs (Intel Xeon).", "r²SCAN single point, 39 runs: from 5 s (48 atoms, 2×2×2 k-mesh) to 30 s (60 atoms, 6 k-points) on 16 vCPUs, summing to 6.3 min.", "r²SCAN single point, 83 runs: from 10 s (36 atoms, 2×2×2 k-mesh) to 1.9 min (60 atoms, 2×2×2 k-mesh) on 4 vCPUs, summing to 44 min.", "r²SCAN DFPT permittivity and Born charges with their ground state (12 atoms, 108 k-points, further k-points of its own for the field's response): 53 s on 16 vCPUs (AMD EPYC).", "phono3py and FourPhonon, phonon Boltzmann transport with three-phonon scattering and randomly sampled four-phonon processes, after a fit of force constants to given forces (12 atoms, 847 three-phonon q-points): 6.8 min on 16 vCPUs (AMD EPYC).", "Together these used 6.7 vCPU-hours."]}}